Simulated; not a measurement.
{"formula": "Ni2Pd5", "space_group": "C2/c", "property": "band gap", "method": {"name": "HSE06, without phonons or spin–orbit coupling", "program": "dft", "known_error": "In our tests HSE06 closed several narrow gaps, of up to 0.3 eV, and an optical one of 0.75 eV. A zero can also be false where the real crystal has a lower symmetry."}, "notes": ["The remaining notes are on the crystal's structure and ground state.", "r²SCAN can give a metal moments that are too large, or that the real one lacks, and can choose the wrong order."], "caution": "The crystal's structure or ground state is in some doubt; see the notes after the results.", "values": {"band_gap_eV": 0.0}, "structure": {"cell": {"a": 12.117, "b": 4.643, "c": 7.005, "beta": 94.46}, "sites": [["Ni", "8f", 0.0715, 0.1816, 0.1092], ["Pd", "4e", 0, 0.7089, 0.25], ["Pd", "8f", 0.1326, 0.3266, 0.4577], ["Pd", "8f", 0.2158, 0.1649, 0.822]], "relaxed_in": "r²SCAN", "starting_structure": "a calculated one from the Alexandria database"}, "ground_state": {"method": "r²SCAN", "program": "dft", "energy_above_hull_meV_per_atom": 49, "band_gap_eV": 0.0, "magnetic_order": "ferromagnetic"}, "notes_on_the_results": {"notes": ["Neither spin has a gap at the Fermi level in HSE06.", "The remaining notes are on the crystal's structure and ground state.", "Another structure of this formula, one from our own calculations in space group I4/mmm, lies 48 meV per atom below the crystal."]}, "run_times": {"this_property": ["HSE06 single point with band energies (14 atoms, 80 k-points, bands at 13 k-points, spin-polarised): 3.5 min on 16 vCPUs (AMD EPYC).", "HSE06 single point (14 atoms, 80 k-points, spin-polarised): 2.7 min on 16 vCPUs (AMD EPYC).", "Together these used 99 vCPU-minutes."]}}